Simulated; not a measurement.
{"title": "Dissociative adsorption, on bare AlN(10-10): N₂H₄ dissociates at a bond to H", "sort": "dissociative adsorption", "process": "Steps of this sort occur in chemical vapour and atomic layer deposition. These molecules and this surface are one of many combinations that were calculated for comparison, and need not be a working process.", "equation": "N₂H₄ → NHNH₂* + H*", "notation": "A star marks what is bound to the surface.", "surface": "bare AlN(10-10)", "molecules": ["N₂H₄, hydrazine"], "series": [{"series": "on several surfaces: N₂H₄ dissociates at a bond to H", "what_changes": "the surface", "here": "bare AlN(10-10)"}, {"series": "on bare AlN(10-10): HY dissociates at a bond to H", "what_changes": "the molecule HY", "here": "N₂H₄"}], "method": {"slab": "The slab was cut from the bulk crystal, with 4 bilayers and a bare, relaxed back. The lowest 2 are held. The cell has r²SCAN+rVV10's own lattice constants. For this record DFT relaxed all but the 48 held atoms of the slab's 96 (Al₄₈N₄₈), in a periodic cell of 10.56 by 9.95 Å at 118° (0.93 nm²) that is 25 Å high.", "dft": "Plane-wave PAW DFT in our DFT code, with a cutoff of 510 eV (around which the plane waves fade out), the Γ point alone, Gaussian smearing of 0.01 eV and a dipole correction. Each gas is one molecule in a box, at the same cutoff. Structures were converged on r²SCAN+rVV10's own forces, to 0.03 eV/Å unless a doubt says otherwise, by our optimiser, in which a learned potential only chooses the next point. Each energy is then a single point with a search for lower electronic states, magnetic ones included. The values in HSE06-D3(BJ), rev-vdW-DF2, RPBE and ωB97M-V are such single points on r²SCAN+rVV10's structures, and not those methods' own minima or saddles. RPBE has no dispersion term, so can put a state that dispersion binds, as it does a large adsorbed molecule, far too high.", "search": "Paths were searched with the potential PET-MAD (PET-MAD-S 1.6, learned from r²SCAN without spin), with D3(BJ) added. From 3 choices of reacting atoms it relaxed 190 poses with the bonds half made, tried to climb from 31 of them to saddles, and drove the bonds from 20 other starts, and found 51 paths, repeats included. The choices were of these sorts: with the molecule's H brought to an N atom bonded to three Al, and its N to an Al atom bonded to three N, across the bond between those; with the molecule's H brought to an N atom bonded to three Al, and its N to an Al atom bonded to three N; with the molecule's H brought to an N atom bonded to four Al, and its N to an Al atom bonded to three N, across the bond between those. A second learned potential made 144 further searches for saddles and relaxed 200 poses of the adsorbed gas. 3 of the lowest paths were then tried in DFT. The record gives one that runs downhill from the gas if there is one, and otherwise the lowest, preferring those without side reactions. Each saddle has a negative curvature in DFT, and was followed down on both sides. A lower path, or another reaction altogether, may exist. Any barrier between the gas and the path's start wasn't searched for in DFT.", "zero_point_terms": "They are harmonic, from the vibrations of 14 atoms at and around the reacting bonds, with all the others held. Each is for r²SCAN+rVV10's own states, and needn't suit a method whose value is between others.", "warnings": "The optimiser's points go through the program's interface for dynamics, which can warn of a trajectory's energy whenever the search jumps to an unrelated structure. A real change of electronic state at a given structure shows against its single point, and is then listed as a doubt."}, "known_errors": ["This sort of step missed our check against measurements. Against 2 measured activation energies of water's and methanol's sticking on Si(001), with zero-point terms added, r²SCAN+rVV10 was off by 0.45 eV on average (123% of their mean size), and too low in each. On the same structures the error was 0.27 eV (74%) in HSE06-D3(BJ), 0.33 eV (92%) in rev-vdW-DF2, 0.15 eV (40%) in RPBE. An apparent activation energy of sticking is only a rough measure of the saddle's energy from the gas. No precursor was checked.", "In 97 random steps of this kind, searched with one potential, a second search with twice the tries found a path more than 0.1 eV lower, or one with no barrier, in 16, where barriers averaged 0.9 eV. Three slower ones hadn't ended, and neither search can find a mechanism that wasn't among its routes.", "On our structures, mostly of non-metals, VASP's single points repeated 133 of r²SCAN+rVV10's barriers to 0.008 eV on average (1% of their mean size), and 159 reaction energies to 0.012 eV (1%). A finer k-mesh moved such values by under 0.01 eV on average (under 1%), and by 0.17 eV at most.", "Energies are electronic ones, extrapolated to no smearing, with no zero-point, thermal or entropy terms and no spin–orbit coupling. They hold for this slab and coverage, and the slab's size wasn't varied for this case."], "reacting_bonds": {"site_and_mechanism": "with the molecule's H brought to an N atom bonded to three Al, and its N to an Al atom bonded to three N", "bonds_to_form": ["H99–N93", "N97–Al88"], "bonds_to_break": ["H99–N97"]}, "outcome": "One saddle was found on the path.", "values": [{"quantity": "barrier", "definition": "The energy of the saddle less that of the path's start.", "eV": {"r²SCAN+rVV10": 0.07, "HSE06-D3(BJ)": 0.09, "rev-vdW-DF2": 0.06, "RPBE": 0.06, "ωB97M-V": 0.14}, "agreement": "The slab's 4 methods with dispersion span 0.08 eV.", "zero_point_term_to_add_eV": {"r²SCAN+rVV10": -0.11}}, {"quantity": "saddle's energy from the gas", "definition": "The energy of the saddle less that of the reactants apart. It's negative where the saddle lies below the gas's level.", "eV": {"r²SCAN+rVV10": -2.61, "HSE06-D3(BJ)": -2.56, "rev-vdW-DF2": -2.46, "RPBE": -1.7, "ωB97M-V": -2.43}, "agreement": "The slab's 4 methods with dispersion agree on the sign, and span 0.18 eV, or 7% of r²SCAN+rVV10's value. RPBE, without dispersion, has the same sign as r²SCAN+rVV10.", "zero_point_term_to_add_eV": {"r²SCAN+rVV10": -0.04}}, {"quantity": "reverse barrier", "definition": "The energy of the saddle less that of the path's end.", "eV": {"r²SCAN+rVV10": 0.7, "HSE06-D3(BJ)": 0.74, "rev-vdW-DF2": 0.63, "RPBE": 0.7, "ωB97M-V": 0.86}, "agreement": "The slab's 4 methods with dispersion span 0.23 eV, or 33% of r²SCAN+rVV10's value.", "zero_point_term_to_add_eV": {"r²SCAN+rVV10": -0.09}}, {"quantity": "adsorption energy", "definition": "The energy of the path's start less that of the reactants apart. It's negative where the gas binds, before it reacts. Only places near the reacting sites were searched.", "eV": {"r²SCAN+rVV10": -2.67, "HSE06-D3(BJ)": -2.65, "rev-vdW-DF2": -2.52, "RPBE": -1.77, "ωB97M-V": -2.57}, "agreement": "The slab's 4 methods with dispersion agree on the sign, and span 0.15 eV, or 6% of r²SCAN+rVV10's value. RPBE, without dispersion, has the same sign as r²SCAN+rVV10.", "zero_point_term_to_add_eV": {"r²SCAN+rVV10": 0.07}}, {"quantity": "reaction energy", "definition": "The energy of the path's end less that of the reactants apart. It's negative where the step releases energy. The product is the minimum in which this path ends, and may not be the lowest.", "eV": {"r²SCAN+rVV10": -3.31, "HSE06-D3(BJ)": -3.3, "rev-vdW-DF2": -3.09, "RPBE": -2.41, "ωB97M-V": -3.29}, "agreement": "The slab's 4 methods with dispersion agree on the sign, and span 0.22 eV, or 7% of r²SCAN+rVV10's value. RPBE, without dispersion, has the same sign as r²SCAN+rVV10.", "zero_point_term_to_add_eV": {"r²SCAN+rVV10": 0.05}}, {"quantity": "reaction energy to the lowest product found", "definition": "The same equation's energy, to the lowest product of a separate search over sites and conformers, which a learned potential proposed and DFT relaxed. No path to that product was calculated. This case's series take this value. Its route or site, before it relaxed: with the molecule's H brought to an N atom bonded to three Al, and its N to an Al atom bonded to three N, across the bond between those. In it Al87 is bonded to N81, N97, N83 and N93; N93 is bonded to H99, Al78, Al76 and Al87; N97 is bonded to H100, N98 and Al87; H99 is bonded to N93.", "eV": {"r²SCAN+rVV10": -3.69, "HSE06-D3(BJ)": -3.7, "rev-vdW-DF2": -3.44, "RPBE": -2.76, "ωB97M-V": -3.68}, "agreement": "The slab's 4 methods with dispersion agree on the sign, and span 0.26 eV, or 7% of r²SCAN+rVV10's value. RPBE, without dispersion, has the same sign as r²SCAN+rVV10."}], "rate_constants": {"about": "log₁₀ of rates in s⁻¹ over one saddle at one site, by harmonic transition-state theory. Each takes its method's energies, and r²SCAN+rVV10's quantum vibrations of the atoms that the zero-point terms cover, with those under 50 cm⁻¹ raised to that. The spread is that of the methods with dispersion. It isn't the whole error, since tunnelling, other paths, anharmonic motion and the other atoms' entropy are left out. None is given where a barrier is too low for the theory, or from a molecule that the method binds by under 3kT. They haven't been checked against measurements, and aren't rates of growth or etching.", "tables": [{"of": "Backwards from the path's end over the saddle.", "rates": [{"celsius": 100, "log10_per_second": {"r²SCAN+rVV10": 4.2, "HSE06-D3(BJ)": 3.8, "rev-vdW-DF2": 5.2, "RPBE": 4.2, "ωB97M-V": 2.1}, "spread_in_decades": 3.1}, {"celsius": 200, "log10_per_second": {"r²SCAN+rVV10": 6.0, "HSE06-D3(BJ)": 5.6, "rev-vdW-DF2": 6.7, "RPBE": 6.0, "ωB97M-V": 4.3}, "spread_in_decades": 2.4}, {"celsius": 300, "log10_per_second": {"r²SCAN+rVV10": 7.1, "HSE06-D3(BJ)": 6.8, "rev-vdW-DF2": 7.7, "RPBE": 7.1, "ωB97M-V": 5.8}, "spread_in_decades": 1.9}, {"celsius": 400, "log10_per_second": {"r²SCAN+rVV10": 7.9, "HSE06-D3(BJ)": 7.7, "rev-vdW-DF2": 8.5, "RPBE": 7.9, "ωB97M-V": 6.8}, "spread_in_decades": 1.7}]}]}, "states": {"about": "All of these are r²SCAN+rVV10's, unless a key names another method. An atom's number is its place in the cell, and a bonded neighbour is any atom within about 1.3 times the sum of the covalent radii, which at a saddle can be a mere contact. Energies count from the surface before the step, with any arriving gas far away. An imaginary wavenumber is from DFT's curvature along a direction that the optimiser's model gave, so its size is a lower limit. Stiff vibrations are the harmonic ones above 1300 cm⁻¹, of the atoms around the reacting bonds alone. A slab's gap and edges are those of the whole thin slab at its k-points, surface states and underside included, so they aren't the material's own. Where a molecule has no bound empty level, its LUMO is a state of its box. The dipole is the whole cell's, and is positive where its positive end is on top.", "in_order": [{"state": "the surface before the step", "is": "a minimum", "bonded_neighbours_Å": {"Al88": "N94 1.76, N82 1.83, N84 1.83", "N93": "Al87 1.76, Al76 1.83, Al78 1.83"}, "bader_charges_e": {"Al88": 2.43, "N93": -2.42}, "gap_eV": {"r²SCAN+rVV10": 3.15, "HSE06-D3(BJ)": 3.91}, "band_edges_from_the_vacuum_eV": {"r²SCAN+rVV10": {"highest_filled": -5.82, "lowest_empty": -2.67}, "HSE06-D3(BJ)": {"highest_filled": -6.32, "lowest_empty": -2.42}}, "dipole_e_Å": 0.0}, {"state": "the arriving gas", "is": "a molecule of N₂H₄", "lengths_Å": {"H99–N97": 1.02}, "stiff_vibrations_per_cm": [1305, 1338, 1673, 1686, 3441, 3453, 3547, 3556], "bonded_neighbours_Å": {"N97": "H100 1.01, H99 1.02, N98 1.43", "H99": "N97 1.02"}, "bader_charges_e": {"N97": -0.69, "H99": 0.33}, "homo_lumo_gap_eV": {"r²SCAN+rVV10": 5.77, "HSE06-D3(BJ)": 6.32}}, {"state": "the path's start", "is": "a minimum", "energy_eV": -2.67, "lengths_Å": {"H99–N93": 1.84, "N97–Al88": 2.08, "H99–N97": 1.07}, "stiff_vibrations_per_cm": [1323, 1433, 1626, 1646, 2613, 2797, 3497, 3518], "bonded_neighbours_Å": {"Al88": "N94 1.79, N84 1.87, N82 1.89, N97 2.08", "N93": "Al87 1.78, Al76 1.86, Al78 1.87", "N97": "H100 1.02, H99 1.07, N98 1.48, Al88 2.08", "H99": "N97 1.07"}, "bader_charges_e": {"Al88": 2.49, "N93": -2.39, "N97": -0.93, "H99": 0.48, "sum over the atoms from the gas": -0.12}, "gap_eV": {"r²SCAN+rVV10": 2.88, "HSE06-D3(BJ)": 3.59}, "dipole_e_Å": 0.71, "other_bonds_since_the_reactants": "Al90–N98 formed"}, {"state": "the saddle", "is": "a saddle", "energy_eV": -2.61, "lengths_Å": {"H99–N93": 1.43, "N97–Al88": 2.01, "H99–N97": 1.24}, "angles_deg": {"N97–H99–N93": 161, "H99–N97–Al88": 94}, "imaginary_wavenumber_per_cm": 966, "stiff_vibrations_per_cm": [1383, 1519, 1602, 1616, 3104, 3490, 3512], "bonded_neighbours_Å": {"Al88": "N94 1.79, N84 1.88, N82 1.89, N97 2.01", "N93": "Al87 1.80, Al76 1.89, Al78 1.89", "N97": "H100 1.02, H99 1.24, N98 1.49, Al88 2.01", "H99": "N97 1.24"}, "bader_charges_e": {"Al88": 2.49, "N93": -2.32, "N97": -0.97, "H99": 0.49, "sum over the atoms from the gas": -0.2}, "gap_eV": {"r²SCAN+rVV10": 2.82, "HSE06-D3(BJ)": 3.55}, "dipole_e_Å": 0.62, "other_bonds_since_the_reactants": "Al90–N98 formed"}, {"state": "the path's end", "is": "a minimum", "energy_eV": -3.31, "lengths_Å": {"H99–N93": 1.02, "N97–Al88": 1.91, "H99–N97": 2.36}, "stiff_vibrations_per_cm": [1429, 1608, 3365, 3376, 3475, 3517], "bonded_neighbours_Å": {"Al88": "N94 1.82, N84 1.90, N97 1.91, N82 1.94", "N93": "H99 1.02, Al87 1.84, Al76 1.92, Al78 1.94", "N97": "H100 1.01, N98 1.48, Al88 1.91", "H99": "N93 1.02"}, "bader_charges_e": {"Al88": 2.5, "N93": -2.09, "N97": -1.04, "H99": 0.4, "sum over the atoms from the gas": -0.45}, "gap_eV": {"r²SCAN+rVV10": 2.61, "HSE06-D3(BJ)": 3.34}, "dipole_e_Å": 0.5, "other_bonds_since_the_reactants": "Al90–N98 formed"}]}, "structures": {"about": "Positions in Å of the reacting groups and the atoms that hold them, with the vacuum along +z. The slab is periodic in its plane, so two bonded atoms may be printed a cell apart. The minima and saddles are r²SCAN+rVV10's.", "the path's start": "Al76 2.74 1.46 14.11; Al78 5.48 2.92 13.99; N82 1.88 3.15 14.06; N84 4.59 4.58 13.91; Al87 5.22 0.12 14.64; Al88 2.95 4.52 14.80; Al90 5.56 5.91 14.80; N93 4.41 1.69 14.89; N94 2.05 6.06 14.87; N97 4.05 3.99 16.48; N98 5.36 4.71 16.49; H99 4.25 2.98 16.19; H100 3.67 4.01 17.42; H101 6.11 4.00 16.27; H102 5.50 5.10 17.42", "the saddle": "Al76 2.72 1.46 14.10; Al78 5.50 2.94 13.97; N82 1.87 3.14 14.06; N84 4.58 4.58 13.90; Al87 5.22 0.13 14.65; Al88 2.95 4.51 14.82; Al90 5.55 5.88 14.81; N93 4.41 1.71 14.91; N94 2.05 6.06 14.87; N97 4.02 3.86 16.39; N98 5.26 4.67 16.51; H99 4.26 2.76 15.88; H100 3.65 3.71 17.33; H101 6.06 4.01 16.44; H102 5.26 5.13 17.42", "the path's end": "Al76 2.69 1.46 14.07; Al78 5.50 2.97 14.02; N82 1.90 3.16 14.09; N84 4.57 4.59 13.92; Al87 5.29 -0.02 14.63; Al88 2.96 4.55 14.93; Al90 5.55 5.89 14.83; N93 4.43 1.60 14.88; N94 2.02 6.11 14.83; N97 3.93 4.21 16.53; N98 5.20 4.97 16.61; H99 4.31 1.99 15.81; H100 3.53 4.22 17.46; H101 5.95 4.32 16.84; H102 5.13 5.68 17.33"}, "run_times": ["search for the step's paths with the learned potential PET-MAD and D3(BJ) (102 atoms): 1,917 s on 16 vCPUs (AMD EPYC).", "first guesses at the step's saddles with the learned potential PET-MAD and D3(BJ) (102 atoms): 222 s on 16 vCPUs (AMD EPYC).", "searches for saddles and their ends with a learned potential, and not DFT, 3 runs (102 atoms): 15 to 109 s each on one shared H100.", "turning groups about their bonds, with no energies: 2 s on 4 vCPUs (AMD EPYC).", "relaxations with a learned potential, and not DFT, 2 runs (102 atoms): 24 to 41 s each on one shared H100.", "checks of the proposed structures with the learned potential PET-MAD and D3(BJ), 2 runs (102 atoms): 20 to 118 s each on 8 vCPUs (Intel Xeon).", "r²SCAN+rVV10 relaxation in our DFT code, with the learned potential PET-MAD choosing the steps, 5 runs (96 to 102 atoms): 20 to 49 s each on 16 vCPUs (AMD EPYC).", "r²SCAN+rVV10 single point in our DFT code, with a search for lower electronic states, 8 runs (96 to 102 atoms): 24 to 48 s each on 16 vCPUs (AMD EPYC, AMD EPYC 9755, Intel Xeon).", "r²SCAN+rVV10 relaxation of a molecule in our DFT code, with the learned potential PET-MAD choosing the steps (6 atoms): 12 s on 8 vCPUs (AMD EPYC).", "r²SCAN+rVV10 single point of a molecule in our DFT code, with a search for lower electronic states (6 atoms): 12 s on 8 vCPUs (AMD EPYC).", "r²SCAN+rVV10 search for saddles and their ends in our DFT code, with the learned potential PET-MAD choosing the steps (102 atoms): 406 s on 16 vCPUs (Intel Xeon).", "search for the lowest product with the learned potential PET-MAD and D3(BJ) (102 atoms): 338 s on 16 vCPUs (Intel Xeon).", "rev-vdW-DF2 single point in our DFT code, with a search for lower electronic states, 2 runs (96 to 102 atoms): 18 to 75 s each on 16 vCPUs (AMD EPYC, Intel Xeon).", "RPBE single point in our DFT code, with a search for lower electronic states, 2 runs (96 to 102 atoms): 11 to 32 s each on 16 vCPUs (AMD EPYC, Intel Xeon).", "HSE06-D3(BJ) single point in our DFT code, with a search for lower electronic states (102 atoms): 11 s on one H100.", "ωB97M-V single point in our DFT code, with a search for lower electronic states (102 atoms): 374 s on 16 vCPUs (Intel Xeon).", "rev-vdW-DF2 single point of a molecule in our DFT code, with a search for lower electronic states (6 atoms): 9 s on 8 vCPUs (AMD EPYC).", "RPBE single point of a molecule in our DFT code, with a search for lower electronic states (6 atoms): 5 s on 8 vCPUs (AMD EPYC).", "HSE06-D3(BJ) single point of a molecule in our DFT code, with a search for lower electronic states (6 atoms): 11 s on 8 vCPUs (AMD EPYC).", "ωB97M-V single point of a molecule in our DFT code, with a search for lower electronic states (6 atoms): 32 s on 8 vCPUs (AMD EPYC).", "HSE06-D3(BJ) single point in our DFT code, with a search for lower electronic states (96 atoms): 13 s on one H200.", "ωB97M-V single point in our DFT code, with a search for lower electronic states (96 atoms): 18 s on one H200.", "rev-vdW-DF2 single points on 3 structures in our DFT code, with a search for lower electronic states (102 atoms): 67 s on 16 vCPUs (AMD EPYC).", "RPBE single points on 3 structures in our DFT code, with a search for lower electronic states (102 atoms): 44 s on 16 vCPUs (AMD EPYC).", "HSE06-D3(BJ) single points on 3 structures in our DFT code, with a search for lower electronic states (102 atoms): 284 s on 16 vCPUs (AMD EPYC).", "ωB97M-V single points on 3 structures in our DFT code, with a search for lower electronic states (102 atoms): 764 s on 16 vCPUs (Intel Xeon).", "r²SCAN+rVV10 force constants by finite differences in our DFT code, 4 runs (96 to 102 atoms): 168 to 850 s each on 16 vCPUs (AMD EPYC, AMD EPYC 9755, Intel Xeon).", "r²SCAN+rVV10 force constants by finite differences in our DFT code (6 atoms): 61 s on 8 vCPUs (AMD EPYC)."]}